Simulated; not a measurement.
{"formula": "Tl2BiScTe4", "space_group": "P2/m", "property": "refractive index and optical absorption", "method": {"name": "r²SCAN+rVV10 by independent particles, moved to HSE06's gap, without excitons, local fields, phonons or spin–orbit coupling", "program": "dft", "known_error": "In our test on PbTe, whose gap spin–orbit coupling nearly closes, this method falsely made it a solar cell of 28% efficiency."}, "notes": ["If p, d or f levels of Tl, Bi and Te form a band edge, spin–orbit coupling mixes them, which can brighten a weak or forbidden transition, though not one that parity forbids.", "The onsets share the error of HSE06's gap. In our tests on 56 compounds of Tl, Pb or Bi, HSE06 without spin–orbit coupling missed the measured gap by 0.5 eV on average, and was usually too wide.", "Coordinates of k are in the reciprocal axes of the conventional cell.", "The remaining notes are on the crystal's structure and ground state.", "Without spin–orbit coupling, the gap in r²SCAN+rVV10 of a compound of Pb, Bi or Po can be far wider than the real one, as it is in PbTe and Bi₂Te₃.", "With spin–orbit coupling a gap in r²SCAN+rVV10 is usually too narrow, so it needn't be nearer the real one than the gap without."], "caution": "Some of these results are doubtful; see the notes after them.", "structure": {"cell": {"a": 7.632, "b": 4.368, "c": 8.323, "beta": 107.47}, "sites": [["Tl", "1a", 0, 0, 0], ["Tl", "1e", 0.5, 0.5, 0], ["Bi", "1f", 0, 0.5, 0.5], ["Sc", "1g", 0.5, 0, 0.5], ["Te", "2m", 0.2549, 0, 0.7171], ["Te", "2n", 0.2774, 0.5, 0.2913]], "relaxed_in": "r²SCAN+rVV10", "starting_structure": "a calculated one from the Alexandria database"}, "values": {"refractive_index_at_long_wavelengths": 3.75, "electronic_permittivity": 14.1, "refractive_index_at_589_nm": 5.18, "refractive_index_at_589_nm_by_polarisation": {"at 8° from c": 4.9, "nearly perpendicular to the bc plane": 5.25, "along b": 5.38}, "birefringence_at_long_wavelengths": 0.129, "birefringence_at_589_nm": 0.479, "abbe_number": null, "onset_of_direct_absorption_at_1_per_μm_eV": 1.82, "onset_above_band_gap_eV": 1.28, "onset_of_direct_absorption_at_10_per_μm_eV": 2.18, "direct_absorption_at_589_nm_per_μm": 7.7, "efficiency_of_an_ideal_solar_cell_0.5_μm_thick_by_direct_absorption_percent": 4.9}, "ground_state": {"method": "r²SCAN+rVV10", "program": "dft", "energy_above_hull_meV_per_atom": 9, "magnetic_order": "none"}, "notes_on_the_results": {"notes": ["Spin–orbit coupling takes much of HSE06's gap, so this spectrum, which lacks it, may be far from the real one.", "Every transition is moved up by 0.45 eV, which makes the least direct gap 1.31 eV, as in HSE06. The band gap in HSE06 is 0.54 eV, and without phonons nothing is absorbed between the two.", "The transition across r²SCAN+rVV10's least direct gap, at the zone-boundary point k = (0, 0, 0.5), is weak: its Kane energy 2|p|²/m is 0.09 eV, as a mean over polarisations. The first transition at that point whose mean Kane energy is 1 eV or more lies 1.04 eV higher.", "Direct absorption that is under 1 per μm, but can still matter in a thick piece, begins at the least direct gap of 1.31 eV.", "The polarisations' onsets lie close together: their spread, from where one reaches 1 per μm to where all do, is 0.07 eV.", "Up to 8 eV, the mean ε₂, smoothed by 0.1 eV, has a peak of 34 at 2.7 eV.", "Light of 589 nm lies above the direct gap, so the index there is the real part of a complex one, which we haven't tested and which can change fast with the wavelength. The mean index rises by 1.6079 from 656 to 486 nm, for an Abbe number of 2.6, which doesn't count, since the crystal absorbs at or near those wavelengths.", "Sunlight (AM1.5G) offers 65.5 mA/cm² above the band gap of 0.54 eV, of which a film 500 nm thick on a mirror, with no reflection at its front, absorbs 21.4 by direct transitions. With only the radiative loss of a perfect absorber with that gap, a film's efficiency would be 4.9%. With so indirect a gap a real film also absorbs with a phonon's help, as silicon does, and could be far more efficient.", "Spin–orbit coupling, which is left out, leaves little or no band gap, and may move the onsets too. The absorption at 589 nm could then be much stronger. A solar cell's efficiency could be far from this one.", "The remaining notes are on the crystal's structure and ground state.", "Spin–orbit coupling takes the ground state's density of states at the Fermi level from 0.00 to 0.03 per eV per atom."]}, "run_times": {"this_property": ["HSE06 single point with band energies (8 atoms, 54 k-points, bands at 5 k-points): 12 s on 16 vCPUs (AMD EPYC).", "r²SCAN+rVV10 single point with independent-particle optics (8 atoms, 140 k-points, 70-point k-mesh for the optics, 109 bands, k·p interpolation between the k-points): 48 s on 4 vCPUs (Intel Xeon).", "r²SCAN+rVV10 single point with independent-particle optics (8 atoms, 140 k-points, 1 k-point for the optics, 19 empty bands): 41 s on 4 vCPUs (Intel Xeon).", "Together these used 9.1 vCPU-minutes."]}}